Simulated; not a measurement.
{"formula": "Zr3NiCu2", "space_group": "Cmmm", "property": "plasma frequency and Fermi velocity", "method": {"name": "r²SCAN", "program": "The DFT code and BoltzTraP2 26.3.1", "known_error": "In our tests on 28 metals, its plasma frequencies missed the measured ones by 13% in the median and were mostly too high, most of all in the magnets Fe and FeSn, at 1.7 and 2.6 times the measured."}, "notes": ["BoltzTraP2 interpolated the bands from 3150 irreducible k-points. The sums over the Fermi surface are at 300 K, without spin–orbit coupling. The plasma frequency is Drude's, unscreened. All electrons are taken to have one mean free path λ, which isn't calculated. Correlations that make electrons heavier are left out.", "These are the figures of the magnetic order that is given, and can change much with that order."], "caution": "The crystal's structure or ground state is in some doubt; see the notes after the results.", "structure": {"cell": {"a": 4.584, "b": 13.712, "c": 3.242}, "sites": [["Zr", "2a", 0, 0, 0], ["Zr", "4i", 0, 0.3407, 0], ["Ni", "2c", 0.5, 0, 0.5], ["Cu", "4j", 0, 0.1779, 0.5]], "relaxed_in": "r²SCAN", "starting_structure": "a calculated one from the Alexandria database"}, "values": {"plasma_frequency_eV": 3.36, "rms_fermi_velocity_1e5_m_per_s": 2.96, "resistivity_times_mean_free_path_1e-16_ohm_m2": 14.7, "lowest_plasma_frequency_eV": 3.04, "highest_plasma_frequency_eV": 3.51, "resistivity_times_mean_free_path_along_best_axis_1e-16_ohm_m2": 12.3, "resistivity_times_mean_free_path_along_worst_axis_1e-16_ohm_m2": 18.7}, "ground_state": {"method": "r²SCAN", "program": "dft", "energy_above_hull_meV_per_atom": 83, "magnetic_order": "antiferromagnetic"}, "notes_on_the_results": {"notes": ["The plasma frequency is 3.51 eV along a, 3.49 along c and 3.04 along b, with a root mean square of 3.36. On their own k-mesh, these sums have 0.84 states per eV and atom at the Fermi level.", "The resistivity times λ is 12.3 × 10⁻¹⁶ Ω m² along c, 14.5 along a and 18.7 along b, with a harmonic mean of 14.7.", "The remaining notes are on the crystal's structure and ground state.", "DFT often gives a metal weak moments that the real one lacks, so this one's may not be real."]}, "run_times": {"this_property": ["r²SCAN single point with band energies, 19 runs (12 atoms, 432 k-points, spin-polarised): from 22 s (bands at 198 k-points) to 60 s (bands at 320 k-points) on 16 vCPUs (AMD EPYC), summing to 12 min.", "BoltzTraP2, band interpolation and Boltzmann transport, 5 runs (12 atoms): from 5 s (22 bands, 78 irreducible k-points) to 82 s (24 bands, 3,150 irreducible k-points) on 4 vCPUs (AMD EPYC), summing to 1.9 min.", "Together these used 3.4 vCPU-hours."]}}